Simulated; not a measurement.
{"formula": "MgHf2Zr2", "space_group": "Cmcm", "property": "relaxed structure and formation energy", "method": {"name": "r²SCAN", "program": "dft", "known_error": "On alloys and other crystals with few anions or none in our tests, it missed measured formation enthalpies by 0.05 eV per atom and volumes by 1.5% on average. Its competing phases and elements may have used any of our builds. Put on one zero, their energies agreed within 0.13 meV per atom in nine of ten, but about one magnetic run in fifty ended in another state."}, "notes": ["A learned potential took the relaxation's first steps, and DFT finished it. No distortion of lower symmetry was looked for, except any that an order of spins or orbitals brings, so the crystal may be unstable against one.", "The values with spin–orbit coupling rest on a further run, with no atom moved and the spins started along c. All the others leave it out.", "The hull is built from a list of measured and predicted phases of these elements, in the same method. Most of those were relaxed by a learned potential and then loosely by DFT, which in a few left the potential's cell as it was.", "In our tests the cohesive energies of 22 transition metals missed by 0.4 eV per atom on average, and a compound carries its elements' errors in proportion.", "The states at the Fermi level are averaged over about 0.1 eV.", "The formation energy is relative to hcp Mg, hcp Hf and ω-Zr (lower in r²SCAN than its usual form).", "Our list of phases has no other structure of this formula, so none was compared."], "caution": "Some of these results are doubtful; see the notes after them.", "values": {"formation_energy_eV_per_atom": 0.034, "energy_above_hull_meV_per_atom": 55, "cohesive_energy_eV_per_atom": 5.13, "band_gap_eV": 0.0, "states_at_fermi_level_per_eV_per_atom": 0.67, "unenhanced_sommerfeld_coefficient_mJ_per_K2_per_mol_of_atoms": 1.58, "density_g_per_cm3": 8.24, "volume_Å3_per_atom": 22.73, "magnetic_order": "ferromagnetic", "kind_of_order_is_decided_in_this_method": false, "net_moment_μB_per_formula_unit": 0.58, "formation_energy_with_spin_orbit_eV_per_atom": 0.031, "band_gap_with_spin_orbit_eV": 0.0, "states_at_fermi_level_with_spin_orbit_per_eV_per_atom": 0.68, "dimensions_of_bonding": 3, "is_polar": false, "nearest_neighbours_Å": {"Hf–Zr": 3.1, "Mg–Zr": 3.16}, "neighbours": {"Mg": "8 Zr (4 at 3.16, 2 at 3.20 and 2 at 3.23 Å), 2 Mg at 3.24 Å and 2 Hf at 3.27 Å [anticuboctahedron]", "Hf": "5 Zr (2 at 3.10, 2 at 3.15 and 1 at 3.26 Å), 6 Hf (2 at 3.12, 2 at 3.13 and 2 at 3.14 Å) and 1 Mg at 3.27 Å [anticuboctahedron]", "Zr": "5 Hf (2 at 3.10, 2 at 3.15 and 1 at 3.26 Å), 4 Mg (2 at 3.16, 1 at 3.20 and 1 at 3.23 Å) and 3 Zr (2 at 3.25 and 1 at 3.34 Å) [anticuboctahedron]"}, "lowest_mixture_of_other_formulas": [{"formula": "HfZr2", "space_group": "P6/mmm", "share_of_atoms": 0.6, "formation_energy_eV_per_atom": -0.03, "structure_is_from": "OQMD"}, {"formula": "MgHf", "space_group": "P4/nmm", "share_of_atoms": 0.4, "formation_energy_eV_per_atom": -0.007, "structure_is_from": "Alexandria"}], "energy_above_that_mixture_meV_per_atom": 55}, "structure": {"cell": {"a": 16.092, "b": 5.494, "c": 5.141}, "sites": [["Mg", "4c", 0, 0.1789, 0.25], ["Hf", "8g", 0.2034, 0.1645, 0.25], ["Zr", "8g", 0.1038, 0.6811, 0.25]], "relaxed_in": "r²SCAN", "before_relaxation": {"source": "a calculated one from the Alexandria database", "space_group": "Cmcm", "cell": {"a": 16.116, "b": 5.492, "c": 5.14}, "sites": [["Mg", "4c", 0, 0.177, 0.25], ["Hf", "8g", 0.203, 0.1653, 0.25], ["Zr", "8g", 0.1044, 0.679, 0.25]]}}, "notes_on_the_results": {"notes": ["The magnetic order is undecided, since the lowest states are too close to rank with confidence. DFT often gives a metal weak moments that the real one lacks, so this one's may not be real."]}, "run_times": {"relaxation_and_ground_state": ["The learned potential PET-MAD, first guess at the structure, which DFT may not use (10 atoms): 14 s on 4 vCPUs (AMD EPYC).", "r²SCAN single point, 6 runs (10 atoms): from 13 s (160 k-points, light settings) to 94 s (160 k-points, spin-polarised, light settings) on 4 vCPUs (Intel Xeon), summing to 4.1 min.", "r²SCAN single point, 16 runs (spin-polarised): from 11 s to 2.8 min (both of those: 20 atoms, 80 k-points, light settings) on 16 vCPUs, summing to 12 min.", "r²SCAN relaxation (10 atoms, 200 k-points, spin-polarised, 6 steps): 24 s on 16 vCPUs (AMD EPYC).", "r²SCAN single point with band energies (10 atoms, 480 k-points, bands at 181 k-points, spin-polarised): 47 s on 16 vCPUs (AMD EPYC).", "r²SCAN single point with density of states (10 atoms, 100 k-points, 800-point k-mesh for the density of states, spin-polarised): 23 s on 16 vCPUs (AMD EPYC).", "r²SCAN+SOC single point with density of states (10 atoms, 100 k-points, 800-point k-mesh for the density of states): 52 s on 16 vCPUs (AMD EPYC).", "Together these used 4.2 vCPU-hours."]}}